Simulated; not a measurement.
{"formula": "Sn2Se3S", "space_group": "P-1", "property": "surface energy and band edges", "of": {"face": "(1 0 -1)", "termination": "Se (out of Sn2Se3), with S at 0.13 Å, Sn2Se2 (out of Sn2Se3) at 1.92 Å and Sn2Se3 at 3.85 Å beneath it as cut"}, "method": {"name": "r²SCAN+rVV10 on a slab, with HSE06 for the band edges that are marked so", "program": "dft", "known_error": "In our tests on ten faces, ionisation energies were on average 0.4 eV off in HSE06 and 0.8 in r²SCAN, and up to 1.1 and 1.7 too low (MgO), and seven faces' affinities 0.3 and 0.4 eV off on average, and up to 0.9 and 1.2; the surface energy is untested."}, "notes": ["The band edges are the crystal's own, and leave out the face's states in the gap.", "Layers, chains or molecules can stay where the learned potential left them, with forces under the limit, so the outer atoms' moves are unsure.", "The cut isn't flat, but goes round some atoms.", "The cut breaks 2.5 Sn–S (2.59 Å) and 2.5 Sn–Se (2.70 Å) bonds per nm², for the two new faces together.", "The slab is bare and stoichiometric. A learned potential (PET-OMat) chose its cut and starting positions, from which r²SCAN+rVV10 relaxed it, with its middle held. A reconstruction may have been missed.", "The values leave out spin–orbit coupling."], "caution": "The crystal's structure or ground state is in some doubt; see the notes after the results.", "values": {"surface_energy_J_per_m2": 0.37, "ionisation_energy_eV": 6.69, "electron_affinity_eV": 5.98, "ionisation_energy_hse06_eV": 6.93, "electron_affinity_hse06_eV": 5.82, "gap_at_face_eV": 0.61, "filled_surface_states_above_valence_top_eV": 0.11, "tensile_surface_stress_averaged_over_directions_N_per_m": 0.5, "outer_atoms_move_out_from_slab_middle_A": {"Se": -0.3}}, "structure": {"cell": {"a": 6.661, "b": 7.566, "c": 7.566, "alpha": 60.01, "beta": 73.25, "gamma": 89.72}, "sites": [["Sn", "2i", 0.0006, 0.0001, 0.2527], ["Sn", "2i", 0.001, 0.502, 0.7486], ["Se", "2i", 0.251, 0.8739, 0.9988], ["Se", "2i", 0.2525, 0.3744, 0.4983], ["Se", "2i", 0.2526, 0.3753, 0.9988], ["S", "2i", 0.2273, 0.8705, 0.5073]], "relaxed_in": "r²SCAN+rVV10", "starting_structure": "a calculated one from the Open Quantum Materials Database", "slab": {"atoms": 60, "thickness_A": 19.1, "surface_cell": {"a": 7.57, "b": 11.41, "gamma": 109.2}}}, "ground_state": {"method": "r²SCAN+rVV10", "program": "dft", "energy_above_hull_meV_per_atom": 10, "magnetic_order": "none"}, "notes_on_the_results": {"notes": ["Another cut of this face gives 0.36 J/m².", "The remaining notes are on the crystal's structure and ground state.", "At its size, the gap in r²SCAN+rVV10 is typically 20 to 40% too narrow, by our tests, and can be under half the real one."]}, "run_times": {"this_property": ["The learned potential PET-OMat, first guess at the structure, which DFT may not use (12 atoms): 14 s on 4 vCPUs (AMD EPYC).", "The learned potential PET-OMat, screening and relaxations of candidate slabs, 3 runs (at most 128 atoms): from 55 s (1 face) to 3.7 min (14 faces) on 16 vCPUs (AMD EPYC), summing to 6.0 min.", "r²SCAN+rVV10 relaxation in a fixed cell, 10 runs (cell with vacuum): from 19 s (24 atoms, 9 k-points, 4 steps) to 87 s (60 atoms, 6 k-points, 6 steps) on 16 vCPUs (AMD EPYC), summing to 9.3 min.", "r²SCAN+rVV10 single point, 18 runs: from 10 s (12 atoms, 96 k-points) to 74 s (60 atoms, 12 k-points, cell with vacuum) on 16 vCPUs (AMD EPYC), summing to 9.5 min.", "r²SCAN+rVV10 single point with band energies, 6 runs: from 8 s (12 atoms, 64 k-points, bands at 1 k-point) to 2.0 min (60 atoms, 12 k-points, bands at 17 k-points, cell with vacuum) on 16 vCPUs (AMD EPYC), summing to 8.5 min.", "r²SCAN+rVV10 single point with band energies (12 atoms, 48 k-points, bands at 1 k-point): 16 s on 4 vCPUs (AMD EPYC).", "HSE06 single point with band energies (12 atoms, 48 k-points, bands at 4 k-points): 35 s on 32 vCPUs (AMD EPYC).", "HSE06 single point, 5 runs (cell with vacuum): from 82 s (24 atoms, 9 k-points) to 3.4 min (36 atoms, 6 k-points) on 16 vCPUs (AMD EPYC), summing to 12 min.", "Together these used 12 vCPU-hours.", "These runs were for 5 cuts of its faces together."]}}